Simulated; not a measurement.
{"material": "amorphous Si₀.₆Zr₀.₄O₂ on Ge", "family": "amorphous insulators on silicon, germanium and other cubic channels", "design": {"channel": "Ge", "host": "Si", "guest": "Zr", "share": 0.4, "nitrogen": 0}, "what": "one cell of amorphous Si₀.₆Zr₀.₄O₂", "formula": "Zr14O70Si21", "method": "Quenched from the melt with the learned potential PET-MAD, which also gave the vibrations, and relaxed with its cell in r²SCAN (our DFT code). The gap with vibrations is from one snapshot, so its difference from the gap at rest is noisy. A gap is at Γ. It passes over one filled level for every 20 anions, and up to as many empty ones that are spread over fewer than ten atoms. The optical permittivity is from r²SCAN in VASP.", "check_against_measurements": {"summary": "This method failed its check, against internal photoemission from one group on 12 channels and photoemission from seven groups on silicon. Between channels, a change in the insulator's conduction edge over the channel's valence edge was 0.68 eV off (root mean square), where 0.5 was allowed and predicting no change gives 0.70. A change of insulator was 0.69 eV off for electrons, against 0.64, and 0.87 for holes, against 0.92. Without silica, both were about twice as far off as predicting no change. Against internal photoemission, the conduction edges of insulators other than silica lay 0.5 eV too low on silicon, on average, and 0.5 eV too high on germanium. Barriers for holes were 0.7 eV too high on average, and Al₂O₃'s and HfO₂'s on silicon 0.9 to 2.3 eV too high. Nine of the alloy channels weren't compared, SiGe among them. The channel's gap, which the barrier for electrons subtracts, is unchecked, as are the density, the permittivity and the bonds.", "properties": {}}, "caveats": ["By our own rule, a cell is partly crystallised if its cations' strongest Bragg peak is over half a perfect crystal's. Glassy ones have 0.15 to 0.4 of it, and some lie between.", "The hybrid's gaps of these glasses can miss those of real films by about 2 eV either way. Silica's is 9.9 eV against a measured 8.9 (Afanas'ev and Stesmans, 2000)."], "quench_ps": 13.8, "partly_crystallised": false, "density_g_cm3": 3.339, "optical_permittivity_zz": 2.945, "gap_ev": {"r2scan": 5.011, "hse06": 6.027, "dielectric_dependent_pbe0": 7.702, "dielectric_dependent_pbe0_with_vibrations": 7.296}, "cations": {"Si": {"anions_around": 4.0, "median_bond_angstrom": 1.622}, "Zr": {"anions_around": 6.286, "median_bond_angstrom": 2.127}}, "largest_force_left_ev_angstrom": 0.032, "structure_from_learned_potential": {"lattice_angstrom": [[11.36, 0.0, 0.0], [0.0, 11.36, 0.0], [0.0, 0.0, 11.36]], "sites_fractional": [["O", 0.4514, 0.8418, 0.1757], ["Si", 0.3786, 0.9526, 0.1272], ["Si", 0.4303, 0.7027, 0.1508], ["O", 0.8707, 0.2731, 0.4026], ["Si", 0.0896, 0.2311, 0.7473], ["O", 0.234, 0.0636, 0.5593], ["O", 0.6362, 0.6209, 0.8629], ["Si", 0.5756, 0.3003, 0.6184], ["O", 0.9707, 0.738, 0.5867], ["O", 0.7788, 0.4104, 0.9051], ["Si", 0.9972, 0.7195, 0.8819], ["O", 0.0504, 0.1372, 0.8466], ["O", 0.4043, 0.6245, 0.5087], ["Si", 0.5955, 0.6994, 0.3662], ["O", 0.2342, 0.2564, 0.7522], ["O", 0.2567, 0.7983, 0.4497], ["O", 0.7901, 0.5261, 0.7107], ["O", 0.9058, 0.7317, 0.3678], ["O", 0.6022, 0.1592, 0.6504], ["Si", 0.803, 0.8253, 0.3449], ["O", 0.4509, 0.4199, 0.1197], ["O", 0.393, 0.0571, 0.2234], ["Si", 0.2162, 0.3545, 0.3508], ["O", 0.8333, 0.9469, 0.2784], ["O", 0.8373, 0.1733, 0.9339], ["O", 0.4337, 0.9775, 0.9993], ["O", 0.9809, 0.9515, 0.5208], ["Zr", 0.0807, 0.8835, 0.1125], ["O", 0.7629, 0.8382, 0.4857], ["O", 0.7247, 0.9749, 0.0806], ["O", 0.6879, 0.7702, 0.2798], ["Zr", 0.8838, 0.8903, 0.68], ["Zr", 0.9006, 0.1178, 0.5062], ["Zr", 0.8218, 0.6629, 0.5395], ["O", 0.7972, 0.9598, 0.8612], ["O", 0.8356, 0.1563, 0.1927], ["O", 0.5414, 0.796, 0.4586], ["O", 0.8746, 0.3921, 0.2061], ["Zr", 0.3221, 0.3115, 0.0891], ["O", 0.3023, 0.4612, 0.3452], ["Si", 0.4983, 0.1154, 0.3018], ["O", 0.6443, 0.2863, 0.0907], ["O", 0.225, 0.7142, 0.6647], ["O", 0.0627, 0.3631, 0.8001], ["O", 0.6073, 0.0724, 0.9028], ["O", 0.745, 0.0731, 0.4675], ["Zr", 0.9796, 0.2603, 0.2542], ["Si", 0.207, 0.3842, 0.8213], ["O", 0.4025, 0.0905, 0.7925], ["O", 0.9927, 0.8388, 0.8044], ["Zr", 0.6144, 0.9605, 0.5227], ["Si", 0.7623, 0.6387, 0.8029], ["O", 0.625, 0.0643, 0.2601], ["O", 0.9964, 0.2504, 0.0614], ["Zr", 0.8089, 0.3159, 0.0479], ["Zr", 0.7587, 0.4142, 0.3883], ["O", 0.9045, 0.5127, 0.4685], ["Si", 0.4604, 0.0899, 0.9187], ["O", 0.0581, 0.1404, 0.3923], ["O", 0.8146, 0.2807, 0.7103], ["Zr", 0.7415, 0.1156, 0.7637], ["Zr", 0.0756, 0.8111, 0.4446], ["O", 0.4565, 0.7384, 0.7759], ["O", 0.1892, 0.2927, 0.2227], ["O", 0.4372, 0.289, 0.5979], ["Zr", 0.3022, 0.6394, 0.3679], ["Si", 0.1541, 0.1608, 0.4982], ["O", 0.7663, 0.7386, 0.6993], ["O", 0.6122, 0.3755, 0.7367], ["Si", 0.7522, 0.3948, 0.7657], ["O", 0.6808, 0.6002, 0.4325], ["O", 0.4698, 0.6742, 0.0162], ["Si", 0.9741, 0.1387, 0.9694], ["Si", 0.7532, 0.0402, 0.2029], ["O", 0.0726, 0.8692, 0.2818], ["Si", 0.1618, 0.5957, 0.7048], ["Si", 0.6861, 0.9512, 0.9474], ["Si", 0.049, 0.5157, 0.4658], ["O", 0.6393, 0.4307, 0.2656], ["O", 0.2984, 0.6693, 0.1878], ["O", 0.8638, 0.6646, 0.8973], ["O", 0.2423, 0.9324, 0.1018], ["Si", 0.5584, 0.351, 0.1839], ["O", 0.9989, 0.0206, 0.0418], ["O", 0.2402, 0.3818, 0.9586], ["Zr", 0.3867, 0.7666, 0.6069], ["O", 0.6108, 0.8345, 0.9308], ["O", 0.0622, 0.2086, 0.6059], ["O", 0.8912, 0.0724, 0.6804], ["O", 0.0699, 0.6197, 0.8108], ["Si", 0.534, 0.7191, 0.8927], ["O", 0.2472, 0.2574, 0.4498], ["O", 0.4961, 0.6465, 0.274], ["O", 0.4518, 0.9415, 0.6097], ["O", 0.1142, 0.6238, 0.3995], ["O", 0.655, 0.3504, 0.5098], ["O", 0.0462, 0.7458, 0.0119], ["O", 0.2559, 0.5004, 0.7591], ["Zr", 0.3946, 0.1162, 0.6205], ["O", 0.4137, 0.1998, 0.9973], ["O", 0.4836, 0.2533, 0.2616], ["O", 0.4882, 0.0891, 0.4403], ["O", 0.0799, 0.3973, 0.3857], ["O", 0.0994, 0.5172, 0.5982], ["O", 0.6993, 0.9581, 0.6727]]}, "structure_after_r2scan": {"lattice_angstrom": [[11.482, 0.042, -0.035], [0.042, 11.73, -0.162], [-0.035, -0.162, 11.033]], "sites_fractional": [["O", 0.4457, 0.8451, 0.181], ["Si", 0.3783, 0.9538, 0.1286], ["Si", 0.4308, 0.7101, 0.148], ["O", 0.8734, 0.268, 0.4126], ["Si", 0.0897, 0.2339, 0.7495], ["O", 0.2376, 0.0713, 0.5508], ["O", 0.6396, 0.6269, 0.8629], ["Si", 0.575, 0.3001, 0.6225], ["O", 0.9705, 0.7372, 0.5823], ["O", 0.7748, 0.4116, 0.9165], ["Si", 0.9967, 0.72, 0.8795], ["O", 0.0506, 0.1433, 0.848], ["O", 0.4045, 0.6286, 0.4991], ["Si", 0.5974, 0.701, 0.3624], ["O", 0.2327, 0.2581, 0.7521], ["O", 0.2516, 0.7915, 0.4471], ["O", 0.7897, 0.5208, 0.7154], ["O", 0.9022, 0.7339, 0.3597], ["O", 0.6012, 0.1654, 0.6601], ["Si", 0.8017, 0.8277, 0.343], ["O", 0.4532, 0.4132, 0.1231], ["O", 0.396, 0.0585, 0.2256], ["Si", 0.2125, 0.3555, 0.3509], ["O", 0.8311, 0.9485, 0.2844], ["O", 0.8362, 0.172, 0.9362], ["O", 0.4349, 0.9763, 0.9985], ["O", 0.9802, 0.9458, 0.5188], ["Zr", 0.0818, 0.8899, 0.1073], ["O", 0.7646, 0.8393, 0.4892], ["O", 0.7301, 0.9712, 0.0812], ["O", 0.6855, 0.7763, 0.2781], ["Zr", 0.8762, 0.8909, 0.6796], ["Zr", 0.8998, 0.1072, 0.5009], ["Zr", 0.8235, 0.665, 0.5321], ["O", 0.801, 0.9622, 0.8594], ["O", 0.8387, 0.1516, 0.1983], ["O", 0.542, 0.7938, 0.4605], ["O", 0.8686, 0.3832, 0.2172], ["Zr", 0.3253, 0.3085, 0.0924], ["O", 0.2957, 0.4595, 0.338], ["Si", 0.502, 0.1178, 0.3019], ["O", 0.6427, 0.2788, 0.0935], ["O", 0.2344, 0.7056, 0.6679], ["O", 0.063, 0.3638, 0.8015], ["O", 0.6088, 0.0684, 0.9051], ["O", 0.7427, 0.0683, 0.4724], ["Zr", 0.9812, 0.257, 0.2587], ["Si", 0.206, 0.3847, 0.8224], ["O", 0.4029, 0.0913, 0.7932], ["O", 0.9863, 0.8352, 0.8029], ["Zr", 0.6103, 0.9563, 0.5224], ["Si", 0.7651, 0.6371, 0.8024], ["O", 0.6271, 0.07, 0.2566], ["O", 0.9935, 0.2498, 0.0662], ["Zr", 0.8042, 0.3125, 0.0541], ["Zr", 0.7638, 0.4059, 0.3936], ["O", 0.9052, 0.5157, 0.4645], ["Si", 0.4635, 0.0867, 0.9217], ["O", 0.0599, 0.1391, 0.3865], ["O", 0.8082, 0.2804, 0.7189], ["Zr", 0.7419, 0.1186, 0.7649], ["Zr", 0.072, 0.8075, 0.4412], ["O", 0.4642, 0.7423, 0.7665], ["O", 0.1902, 0.285, 0.2227], ["O", 0.4383, 0.2861, 0.5973], ["Zr", 0.2967, 0.6346, 0.3608], ["Si", 0.1534, 0.1649, 0.4965], ["O", 0.7683, 0.7339, 0.6981], ["O", 0.6096, 0.3811, 0.7414], ["Si", 0.7487, 0.3959, 0.7719], ["O", 0.6818, 0.6056, 0.4274], ["O", 0.4709, 0.6858, 0.0096], ["Si", 0.9725, 0.14, 0.9712], ["Si", 0.7561, 0.0409, 0.2053], ["O", 0.0676, 0.8703, 0.2786], ["Si", 0.167, 0.5941, 0.7049], ["Si", 0.689, 0.951, 0.9439], ["Si", 0.048, 0.5185, 0.4592], ["O", 0.6392, 0.4235, 0.2735], ["O", 0.301, 0.6724, 0.1814], ["O", 0.867, 0.6649, 0.8984], ["O", 0.243, 0.9356, 0.1024], ["Si", 0.5583, 0.3455, 0.1891], ["O", 0.0002, 0.0253, 0.0409], ["O", 0.2414, 0.3801, 0.9631], ["Zr", 0.3866, 0.7692, 0.6002], ["O", 0.6156, 0.8376, 0.9254], ["O", 0.0585, 0.2034, 0.6066], ["O", 0.887, 0.0695, 0.6787], ["O", 0.0712, 0.6225, 0.8079], ["Si", 0.5397, 0.7251, 0.8874], ["O", 0.2377, 0.2679, 0.4578], ["O", 0.5008, 0.6505, 0.2647], ["O", 0.449, 0.944, 0.6046], ["O", 0.1093, 0.6222, 0.3903], ["O", 0.6564, 0.3453, 0.5131], ["O", 0.0494, 0.7497, 0.0121], ["O", 0.2536, 0.4971, 0.7622], ["Zr", 0.3969, 0.1185, 0.6176], ["O", 0.4184, 0.1951, 0.0038], ["O", 0.4844, 0.2517, 0.2671], ["O", 0.4937, 0.0901, 0.4431], ["O", 0.0762, 0.3994, 0.379], ["O", 0.1045, 0.5192, 0.5926], ["O", 0.6929, 0.9592, 0.6756]]}, "run_times": ["r²SCAN and HSE06 on the channel's crystal in our DFT code (8 atoms): 44 s on 16 vCPUs (Intel Xeon).", "melt, quench and vibrations of the glass with PET-MAD, 6 runs (105 atoms): 914 to 1,838 s each on 4 vCPUs (AMD EPYC, Intel Xeon).", "r²SCAN relaxation of the glass in our DFT code, 6 runs (105 atoms): 167 to 313 s each on 16 vCPUs (AMD EPYC).", "levels of the glass in our DFT code, once with HSE06 and twice with dielectric-dependent PBE0, 6 runs (105 atoms): 193 to 270 s each on 16 vCPUs (AMD EPYC).", "melt and quench of the insulator on the channel with PET-MAD, 10 runs (239 atoms): 1,004 to 1,331 s each on 16 vCPUs (AMD EPYC).", "r²SCAN relaxation of the stack in our DFT code, 10 runs (239 atoms): 202 to 715 s each on 16 vCPUs (AMD EPYC, Intel Xeon)."]}